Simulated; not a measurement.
{"formula": "Mg5NiAu4", "space_group": "P4/mmm", "property": "optical response and colour of a metal", "method": {"name": "r²SCAN", "program": "dft", "known_error": "In our tests on 21 metals, its reflectance near 633 nm missed the measured one by 4 percentage points in the median, but by 19 to 28 in copper, TiN and AuAl₂, and in an earlier test by 38 in VN."}, "notes": ["The spectrum is that of independent particles, without local fields or spin–orbit coupling. The free electrons' damping isn't calculated, but taken as 0.1 eV. The transitions between bands are smeared by 0.1 eV, and their lifetimes, which would smooth peaks and dips, are left out.", "A reflectance is a flat surface's at normal incidence, and the colour is that of its mirror reflection in daylight. They and ε are means over polarisations. The film is free-standing and has that mean ε, and the sunlight is AM1.5G. The sphere is far smaller than the wavelength, and a value for a range is a mean over photon energy.", "r²SCAN puts the filled d bands of Au too high, so any transitions from them begin too low, in a true metal by some tenths of an eV.", "The lowest plasmon is taken as the first energy at which ε₁ rises through zero with an ε₂ under 2, or under 5 if that zero is sharp."], "structure": {"cell": {"a": 3.232, "c": 16.031}, "sites": [["Mg", "1a", 0, 0, 0], ["Mg", "2g", 0, 0, 0.207], ["Mg", "2g", 0, 0, 0.4113], ["Ni", "1d", 0.5, 0.5, 0.5], ["Au", "2h", 0.5, 0.5, 0.1043], ["Au", "2h", 0.5, 0.5, 0.3119]], "relaxed_in": "r²SCAN", "starting_structure": "a calculated one from the Alexandria database"}, "values": {"unscreened_plasma_energy_of_free_electrons_eV": 7.36, "least_unscreened_plasma_energy_over_polarisations_eV": 6.44, "polarisation_of_plasmon_and_onset": "across c", "lowest_plasmon_eV": null, "interband_onset_eV": null, "reflectance_percent": {"450 nm": 81, "550 nm": 80, "633 nm": 80, "650 nm": 80}, "permittivity_at_633_nm": {"ε1": -24, "ε2": 17}, "interband_ε2": {"0.5 eV": 67, "0.75 eV": 43, "1 eV": 31, "1.25 eV": 26, "1.5 eV": 27, "2 eV": 15, "3 eV": 4.5, "5 eV": 2.7}, "plasmonic_quality_−ε1/ε2_at_633_nm": 1.4, "colour_CIELAB": {"L*": 92, "a*": 0, "b*": 0, "C*": 1}, "sunlight_absorbed_by_an_opaque_piece_percent": 18, "daylight_through_a_10_nm_film_percent": 22, "width_of_hyperbolic_range_eV": 0.0, "absorption_of_a_small_sphere_in_water_um2_per_um3": {"400 to 700 nm": 11, "700 to 1350 nm": 2.6}, "mean_interband_ε2_from_800_to_2500_nm": 35}, "ground_state": {"method": "r²SCAN", "program": "dft", "energy_above_hull_meV_per_atom": 35, "magnetic_order": "none"}, "notes_on_the_results": {"notes": ["The free electrons' plasma energy is 7.36 eV (7.8 across c and 6.4 along c). The plasmon is given for light polarised across c, where the crystal conducts best. That polarisation's ε₁ first rises through zero at 8.18 eV, but with an ε₂ of 2.1 that is too damped to count as a plasmon. With such a loss a zero counts only if its width is under a fifth of its energy, and this one's width is more than that energy. That polarisation has no plasmon up to 22 eV.", "Up to 8 eV, the mean ε₂ of the transitions between bands has a local peak of 3.7 at 5.7 eV. For light polarised across c, the ε₂ of the transitions between bands is already over 1 at 0.3 eV, the lowest energy that is looked at, so no onset is given.", "Between 0.5 and 5 eV, a small sphere of it in water absorbs with its most prominent peak at 4.27 eV, where its cross-section for each volume is 206 μm² per μm³ and ε is −3.4 + 2.2i for the polarisation that absorbs most. The sphere's plasmon needs ε₁ near −3.5 and a small ε₂.", "From 5.21 eV to 5.47 eV, ε₁ is negative for one polarisation and positive for another. But to count as hyperbolic it has to be larger in size than ε₂ in both, and no such range is 0.05 eV wide. Within that stretch it comes nearest at 5.28 eV, where ε is −0.55 + 3.0i across c and 0.07 + 3.2i along c."]}, "run_times": {"this_property": ["r²SCAN single point with independent-particle optics (10 atoms, 507 k-points, 131 bands, k·p interpolation between the k-points): 1.8 min on 4 vCPUs (AMD EPYC)."]}}